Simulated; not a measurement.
{"formula": "Ti5Co4Au", "space_group": "P4/mmm", "property": "relaxed structure and formation energy", "method": {"name": "r²SCAN", "program": "dft", "known_error": "On magnetic metals in our tests, it missed measured formation enthalpies by 0.08 eV per atom and volumes by 2% on average. Its competing phases and elements may have used any of our builds. Put on one zero, their energies agreed within 0.13 meV per atom in nine of ten, but about one magnetic run in fifty ended in another state."}, "notes": ["A learned potential took the relaxation's first steps, and DFT finished it. No distortion of lower symmetry was looked for, except any that an order of spins or orbitals brings, so the crystal may be unstable against one.", "The values with spin–orbit coupling rest on a further run, with no atom moved and the spins started along c. All the others leave it out.", "The hull is built from a list of measured and predicted phases of these elements, in the same method. Most of those were relaxed by a learned potential and then loosely by DFT, which in a few left the potential's cell as it was.", "In our tests the cohesive energies of 22 transition metals missed by 0.4 eV per atom on average, and a compound carries its elements' errors in proportion.", "The states at the Fermi level are averaged over about 0.1 eV.", "A label such as Ti1 counts that element's sites, in the structure's order.", "The formation energy is relative to ω-Ti (lower in r²SCAN than its usual form), ferromagnetic fcc Co (lower in r²SCAN than its usual form) and fcc Au.", "Our list of phases has no other structure of this formula, so none was compared.", "r²SCAN puts the magnetic metals Cr, Fe and Co too low in energy beside many of their compounds, so one that has been made can seem unstable, most of all where that element is among its competing phases. In our tests, the formation energies of CoSb, Co₂P, Zr₂Co, HfCo₂, FeGe, FeSi and Cr₃Si lay about 0.1 to 0.2 eV per atom above measured ones, but those of Pt's alloys with Cr or Fe (CrPt₃, FePt, FePt₃ and Fe₃Pt) lay about as far below.", "r²SCAN can give a metal moments that are too large, or that the real one lacks, and can choose the wrong order."], "caution": "Some of these results are doubtful; see the notes after them.", "values": {"formation_energy_eV_per_atom": -0.388, "energy_above_hull_meV_per_atom": 34, "cohesive_energy_eV_per_atom": 4.96, "band_gap_eV": 0.0, "states_at_fermi_level_per_eV_per_atom": 0.64, "unenhanced_sommerfeld_coefficient_mJ_per_K2_per_mol_of_atoms": 1.51, "density_g_per_cm3": 7.94, "volume_Å3_per_atom": 14.06, "magnetic_order": "ferromagnetic", "kind_of_order_is_decided_in_this_method": false, "net_moment_μB_per_formula_unit": 4.45, "formation_energy_with_spin_orbit_eV_per_atom": -0.395, "band_gap_with_spin_orbit_eV": 0.0, "states_at_fermi_level_with_spin_orbit_per_eV_per_atom": 0.65, "dimensions_of_bonding": 3, "is_polar": false, "nearest_neighbours_Å": {"Ti–Co": 2.56, "Ti–Au": 2.86}, "neighbours": {"Ti1": "8 Co at 2.58 Å and 6 Ti (4 at 2.97 and 2 at 3.00 Å)", "Ti2": "8 Co (4 at 2.56 and 4 at 2.59 Å) and 6 Ti (4 at 2.97, 1 at 3.00 and 1 at 3.01 Å)", "Ti3": "4 Co at 2.62 Å, 4 Au at 2.86 Å and 5 Ti (4 at 2.97 and 1 at 3.01 Å)", "Co1": "8 Ti (4 at 2.58 and 4 at 2.59 Å) and 6 Co (5 at 2.97 and 1 at 2.99 Å)", "Co2": "8 Ti (4 at 2.56 and 4 at 2.62 Å) and 5 Co at 2.97 Å", "Au": "8 Ti at 2.86 Å and 4 Au at 2.97 Å [cuboctahedron]"}, "shortest_distances_of_other_pairs_Å": {"Co–Au": 3.5}, "lowest_mixture_of_other_formulas": [{"formula": "TiCo", "space_group": "Pm-3m", "share_of_atoms": 0.8, "formation_energy_eV_per_atom": -0.408, "structure_is_from": "the Materials Project"}, {"formula": "TiAu", "space_group": "Pmma", "share_of_atoms": 0.2, "formation_energy_eV_per_atom": -0.478, "structure_is_from": "the Materials Project"}], "energy_above_that_mixture_meV_per_atom": 34}, "structure": {"cell": {"a": 2.972, "c": 15.915}, "sites": [["Ti", "1a", 0, 0, 0], ["Ti", "2g", 0, 0, 0.1887], ["Ti", "2g", 0, 0, 0.3782], ["Co", "2h", 0.5, 0.5, 0.0938], ["Co", "2h", 0.5, 0.5, 0.2804], ["Au", "1d", 0.5, 0.5, 0.5]], "relaxed_in": "r²SCAN", "before_relaxation": {"source": "a guess, made by putting other elements into a known structure and scaling its cell", "space_group": "P4/mmm", "cell": {"a": 2.975, "c": 15.747}, "sites": [["Ti", "1a", 0, 0, 0], ["Ti", "2g", 0, 0, 0.1886], ["Ti", "2g", 0, 0, 0.371], ["Co", "2h", 0.5, 0.5, 0.0942], ["Co", "2h", 0.5, 0.5, 0.286], ["Au", "1d", 0.5, 0.5, 0.5]]}}, "notes_on_the_results": {"notes": ["The magnetic order is undecided, since the lowest states are too close to rank with confidence."]}, "run_times": {"relaxation_and_ground_state": ["The learned potential PET-OMat, first guess at the structure, which DFT may not use (10 atoms): 7 s on 4 vCPUs (Intel Xeon).", "r²SCAN single point, 11 runs (10 atoms): from 12 s (64 k-points, spin-polarised) to 36 s (507 k-points, spin-polarised, light settings) on 4 vCPUs (AMD EPYC), summing to 4.2 min.", "r²SCAN single point, 23 runs (spin-polarised): from 14 s (10 atoms, 676 k-points) to 71 s (40 atoms, 128 k-points, light settings) on 16 vCPUs, summing to 8.4 min.", "r²SCAN relaxation, 4 runs (spin-polarised): from 18 s (10 atoms, 324 k-points, 6 steps) to 97 s (20 atoms, 338 k-points, 5 steps) on 16 vCPUs, summing to 3.9 min.", "r²SCAN single point with band energies (10 atoms, 676 k-points, bands at 169 k-points, spin-polarised): 20 s on 16 vCPUs (AMD EPYC).", "r²SCAN single point with density of states (10 atoms, 162 k-points, 1,296-point k-mesh for the density of states, spin-polarised): 14 s on 16 vCPUs (AMD EPYC).", "r²SCAN+SOC single point with density of states (10 atoms, 162 k-points, 1,296-point k-mesh for the density of states): 40 s on 16 vCPUs (AMD EPYC).", "Together these used 3.9 vCPU-hours."]}}